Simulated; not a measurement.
{"material": "amorphous SiO₂/largely crystalline HfO₂ with an oxide layer of 75% W and 25% Rb", "family": "dipole layers between amorphous silica and largely crystalline hafnia", "design": {"dopant": "W", "codopant": "Rb", "share": 25}, "added_cations_1e14_per_cm2": {"Rb": 1.81, "W": 5.44}, "method": "Learned potentials made this structure. NEP89 quenched the two films, and PET-MAD relaxed them, and then, with every mass set to 25 u, melted the middle of the stack at 5000 K, held it at 3200 K for 4.5 ps, cooled it to 1400 K in 9 ps and then to 100 K, and relaxed it. r²SCAN at 500 eV (PAW, Γ point, dipole correction) then relaxed it for up to 12 steps, towards 0.12 eV/Å. Atoms tagged 0 stayed where the potentials put them, and those tagged 2 moved as one body. The undoped stacks' and crystalline oxides' values were calculated beforehand in the DFT code, with the same PAW files. A threshold shift is the vacuum step of a blank, which is the same stack with a layer of HfO₂, less this stack's.", "check_against_measurements": "This method missed its check: for six elements, differences between mean shifts were 0.32 V off, where 0.25 was allowed and predicting no change gives 0.44. That supports a large change's direction, and not its size. The other quantities are unchecked. No measured shift was compared for Rb. No measured shift was compared for W.", "limits": "There is no silicon channel, gate metal or fixed charge, and the layer was put at the interface by hand. The potentials have no explicit long-range electrostatics. PET-MAD's energies favour large dipoles more than r²SCAN's do, so it probably exaggerates differences between layers. The slab's free faces can set its gap. The melt's height is fixed by an assumed volume for each oxide, which the added thickness mostly repeats.", "note": "This is one small glass. Its step scatters from glass to glass by 0.6 to 1.2 V, depending on the layer, so only the mean of many is a prediction. A state's shares are as the DFT code divides it among the atoms, and another division would give other shares.", "zero_of_the_shifts": "The blank only adds HfO₂ to HfO₂, which should shift nothing, yet its vacuum step lies 0.26 ± 0.05 V from that of the stack with no layer, for an unknown cause. So the zero of these shifts is unsure by about that much, and those from the blank were mostly more negative than the measured ones.", "threshold_shift_of_all_cells_V": {"mean": -0.943, "standard_error": 0.091, "cells": 125, "mean_from_the_stack_with_no_layer": -0.665}, "r2SCAN": {"vacuum_step_hafnia_less_silica_eV": -0.093, "slab_gap_eV": 2.945, "highest_filled_state_shares": {"O": 0.96, "Si": 0.0, "Hf": 0.04, "Rb": 0.0, "W": 0.0}, "lowest_empty_state_shares": {"O": 0.38, "Si": 0.0, "Hf": 0.03, "Rb": 0.0, "W": 0.6}, "threshold_shift_V": -1.552, "largest_force_left_eV_per_angstrom": 0.112, "dopants": {"Rb": {"effective_coordination_number": 6.22, "oxygen_bond_angstrom": 2.976, "share_of_its_oxygens_on_Si": 0.23, "share_of_its_oxygens_on_Hf": 0.69}, "W": {"effective_coordination_number": 4.5, "oxygen_bond_angstrom": 1.838, "share_of_its_oxygens_on_Si": 0.0, "share_of_its_oxygens_on_Hf": 0.72}}, "Si_O_Si_bridges": 48, "oxygens_on_one_Si": 0, "O_O_bonds": 0}, "structure_from_the_learned_potentials": {"cell_angstrom": [10.5, 10.5, 31.0], "elements": "O O O O O O Si Si Si O O O Si O Si Si Si Si O O O O O Si O O O Si O O Si O O O Si O O O Si O O Si O O O O O Si Si O Si O O O O O Si O O Si O Si O Si Si Si O O Si O O O O Hf Hf O Hf Hf O O Hf O O O Hf O O O O O O O Hf O Hf O O O O O Hf Hf O O O Hf Hf Hf O Hf O Hf O O O Hf O Hf O O O O O Hf O O O O O Hf O O Hf O Hf O O O Hf O O Hf Hf O O Rb W W Rb W O O O W O O O O O O W O O O O W O O O O O", "tags": "110011000000110100011000011101011011011011000001000010111000010101010111122221121222212121222121212221222112111121121212212111122212111111112212111111111111111111111111111", "positions_angstrom": [[0.808, 5.318, 12.488], [2.945, 5.486, 10.894], [2.245, 6.961, 6.254], [9.739, 0.756, 5.468], [1.141, 1.091, 11.496], [7.374, 10.165, 10.23], [4.377, 3.445, 7.036], [8.325, 4.834, 6.816], [2.793, 5.748, 7.183], [3.972, 4.904, 6.404], [1.731, 2.239, 9.106], [9.006, 8.667, 5.796], [5.026, 0.126, 12.405], [4.097, 9.384, 12.921], [6.05, 4.673, 9.044], [7.864, 0.269, 11.673], [5.438, 9.182, 6.872], [8.047, 7.608, 6.593], [8.058, 1.578, 7.239], [3.123, 2.776, 11.192], [3.609, 7.933, 10.777], [2.16, 9.079, 8.005], [0.265, 2.458, 7.044], [9.608, 6.411, 8.827], [4.755, 3.789, 8.596], [7.107, 3.924, 10.013], [2.846, 6.953, 13.078], [0.466, 10.125, 11.545], [3.973, 8.956, 6.197], [8.629, 4.302, 12.121], [6.451, 1.424, 7.116], [7.837, 1.896, 11.609], [3.425, 4.305, 13.149], [10.213, 9.863, 7.675], [10.107, 4.764, 11.479], [0.38, 3.479, 10.861], [1.187, 9.284, 5.598], [5.423, 5.965, 9.865], [4.215, 3.048, 12.375], [9.506, 5.06, 7.929], [9.688, 5.91, 10.384], [2.45, 5.475, 12.45], [5.422, 9.258, 8.515], [1.712, 4.614, 7.655], [3.032, 2.526, 6.922], [6.487, 8.022, 6.466], [5.645, 2.652, 6.404], [3.864, 6.499, 10.005], [9.346, 2.083, 6.378], [3.34, 6.514, 8.495], [2.411, 8.58, 6.469], [6.914, 4.845, 7.663], [6.632, 10.384, 12.711], [8.411, 7.38, 8.202], [0.415, 9.51, 10.078], [9.386, 10.25, 12.052], [1.609, 2.418, 10.691], [0.404, 7.352, 8.598], [8.251, 6.157, 5.879], [1.647, 2.975, 7.677], [6.047, 0.08, 6.313], [2.994, 8.38, 12.247], [5.942, 1.275, 8.649], [7.337, 3.428, 11.526], [10.173, 9.781, 6.054], [5.9, 10.425, 9.544], [8.738, 3.546, 5.895], [4.873, 0.171, 10.777], [0.667, 8.96, 8.619], [5.8, 3.606, 12.189], [1.524, 9.12, 12.315], [4.492, 1.558, 13.01], [0.52, 6.435, 19.872], [2.022, 4.425, 24.0], [9.019, 4.419, 24.006], [0.27, 0.284, 23.708], [0.275, 7.009, 25.101], [7.251, 8.136, 21.41], [5.773, 9.399, 18.146], [7.273, 5.534, 23.721], [9.19, 10.422, 20.007], [7.273, 0.285, 23.715], [5.524, 5.865, 25.532], [0.254, 3.006, 23.517], [3.771, 1.756, 25.101], [8.797, 6.962, 21.225], [2.02, 0.616, 25.518], [5.441, 4.185, 21.814], [5.519, 3.053, 25.485], [2.111, 9.392, 21.909], [2.03, 8.309, 25.464], [3.789, 8.258, 23.513], [0.266, 1.757, 25.1], [9.894, 4.996, 17.881], [3.78, 7.011, 25.1], [9.113, 9.156, 18.141], [9.026, 8.306, 25.478], [5.457, 4.918, 18.029], [2.026, 5.869, 25.524], [2.014, 3.056, 25.467], [5.526, 9.671, 23.996], [0.098, 7.808, 21.438], [9.022, 0.611, 25.526], [3.775, 0.285, 23.706], [5.53, 8.307, 25.476], [7.311, 3.026, 21.433], [5.311, 0.001, 19.984], [5.525, 4.42, 24.009], [5.844, 1.662, 18.506], [3.776, 2.643, 21.38], [2.239, 4.293, 21.871], [5.369, 5.37, 20.081], [5.517, 0.61, 25.524], [9.086, 9.432, 21.887], [1.946, 6.798, 21.742], [7.269, 1.757, 25.108], [3.634, 1.203, 19.915], [9.021, 9.67, 23.999], [3.657, 9.206, 19.845], [9.028, 5.863, 25.53], [3.779, 3.006, 23.52], [0.288, 1.214, 19.846], [3.777, 5.533, 23.716], [1.968, 0.076, 20.241], [5.701, 1.68, 21.254], [5.363, 9.437, 21.825], [0.357, 5.717, 15.51], [9.013, 3.054, 25.484], [7.267, 3.004, 23.523], [2.023, 9.675, 23.993], [7.264, 9.712, 20.132], [0.272, 5.532, 23.715], [3.703, 7.969, 21.419], [1.952, 1.663, 21.688], [0.122, 2.662, 21.351], [9.072, 4.009, 21.943], [4.986, 7.398, 16.48], [8.368, 1.062, 18.161], [7.936, 5.267, 18.164], [5.586, 6.923, 21.405], [0.269, 8.256, 23.515], [7.278, 7.011, 25.107], [3.752, 3.967, 17.629], [7.279, 8.255, 23.518], [0.792, 3.88, 19.96], [2.239, 8.031, 16.472], [0.834, 4.617, 16.735], [6.544, 2.237, 16.994], [5.799, 5.44, 14.686], [1.505, 1.147, 16.728], [1.647, 10.37, 17.968], [0.453, 2.828, 16.383], [2.073, 5.188, 18.221], [6.405, 7.914, 17.323], [10.151, 0.252, 16.08], [7.576, 6.506, 16.672], [2.284, 0.521, 15.341], [0.34, 9.177, 20.037], [7.718, 3.594, 17.036], [8.716, 1.633, 21.09], [8.623, 10.295, 16.88], [3.548, 6.402, 19.956], [3.73, 3.934, 19.767], [5.134, 2.957, 16.18], [2.635, 4.518, 16.052], [1.891, 5.378, 20.283], [2.768, 2.197, 17.484], [6.741, 6.969, 19.008], [7.2, 0.975, 15.898], [7.478, 8.991, 16.126], [7.227, 4.348, 19.875]]}, "structure_after_r2SCAN": {"cell_angstrom": [10.5, 10.5, 31.0], "elements": "O O O O O O Si Si Si O O O Si O Si Si Si Si O O O O O Si O O O Si O O Si O O O Si O O O Si O O Si O O O O O Si Si O Si O O O O O Si O O Si O Si O Si Si Si O O Si O O O O Hf Hf O Hf Hf O O Hf O O O Hf O O O O O O O Hf O Hf O O O O O Hf Hf O O O Hf Hf Hf O Hf O Hf O O O Hf O Hf O O O O O Hf O O O O O Hf O O Hf O Hf O O O Hf O O Hf Hf O O Rb W W Rb W O O O W O O O O O O W O O O O W O O O O O", "tags": "110011000000110100011000011101011011011011000001000010111000010101010111122221121222212121222121212221222112111121121212212111122212111111112212111111111111111111111111111", "positions_angstrom": [[0.8, 5.318, 12.488], [2.934, 5.488, 10.892], [2.245, 6.961, 6.254], [9.739, 0.756, 5.468], [1.117, 1.101, 11.478], [7.37, 10.163, 10.222], [4.377, 3.445, 7.036], [8.325, 4.834, 6.816], [2.793, 5.748, 7.183], [3.972, 4.904, 6.404], [1.731, 2.239, 9.106], [9.006, 8.667, 5.796], [5.023, 0.14, 12.404], [4.103, 9.381, 12.903], [6.05, 4.673, 9.044], [7.855, 0.273, 11.667], [5.438, 9.182, 6.872], [8.047, 7.608, 6.593], [8.058, 1.578, 7.239], [3.11, 2.78, 11.212], [3.611, 7.941, 10.76], [2.16, 9.079, 8.005], [0.265, 2.458, 7.044], [9.608, 6.411, 8.827], [4.755, 3.789, 8.596], [7.104, 3.923, 10.009], [2.848, 6.968, 13.041], [0.453, 10.136, 11.538], [3.973, 8.956, 6.197], [8.629, 4.296, 12.105], [6.451, 1.424, 7.116], [7.815, 1.897, 11.594], [3.413, 4.323, 13.154], [10.213, 9.863, 7.675], [10.101, 4.766, 11.479], [0.381, 3.497, 10.84], [1.187, 9.284, 5.598], [5.417, 5.964, 9.864], [4.208, 3.063, 12.395], [9.506, 5.06, 7.929], [9.68, 5.915, 10.38], [2.438, 5.482, 12.457], [5.422, 9.258, 8.515], [1.712, 4.614, 7.655], [3.032, 2.526, 6.922], [6.487, 8.022, 6.466], [5.645, 2.652, 6.404], [3.855, 6.496, 10.009], [9.346, 2.083, 6.378], [3.34, 6.514, 8.495], [2.411, 8.58, 6.469], [6.914, 4.845, 7.663], [6.625, 10.38, 12.7], [8.411, 7.38, 8.202], [0.402, 9.515, 10.07], [9.375, 10.254, 12.039], [1.605, 2.428, 10.694], [0.404, 7.352, 8.598], [8.251, 6.157, 5.879], [1.647, 2.975, 7.677], [6.047, 0.08, 6.313], [2.985, 8.394, 12.227], [5.942, 1.275, 8.649], [7.324, 3.433, 11.532], [10.173, 9.781, 6.054], [5.897, 10.427, 9.547], [8.738, 3.546, 5.895], [4.87, 0.184, 10.773], [0.667, 8.96, 8.619], [5.783, 3.611, 12.167], [1.525, 9.139, 12.289], [4.488, 1.564, 13.012], [0.021, 7.456, 19.605], [1.508, 5.418, 23.765], [8.505, 5.412, 23.771], [-0.244, 1.277, 23.474], [-0.239, 8.002, 24.867], [6.742, 9.131, 21.179], [5.28, 10.369, 17.884], [6.759, 6.527, 23.486], [8.672, 11.415, 19.763], [6.759, 1.278, 23.48], [5.01, 6.858, 25.298], [-0.26, 3.998, 23.282], [3.257, 2.749, 24.866], [8.294, 7.964, 20.989], [1.506, 1.609, 25.284], [4.93, 5.18, 21.572], [5.004, 4.046, 25.251], [1.598, 10.387, 21.67], [1.516, 9.302, 25.23], [3.275, 9.251, 23.278], [-0.248, 2.75, 24.866], [9.425, 5.975, 17.606], [3.266, 8.004, 24.866], [8.614, 10.156, 17.896], [8.512, 9.299, 25.244], [4.928, 5.921, 17.771], [1.512, 6.862, 25.29], [1.499, 4.048, 25.232], [5.011, 10.664, 23.762], [-0.407, 8.818, 21.205], [8.508, 1.604, 25.291], [3.26, 1.278, 23.472], [5.016, 9.3, 25.241], [6.79, 4.023, 21.2], [4.801, 0.991, 19.747], [5.01, 5.413, 23.774], [5.364, 2.631, 18.316], [3.278, 3.638, 21.149], [1.754, 5.312, 21.619], [4.865, 6.357, 19.827], [5.002, 1.603, 25.289], [8.579, 10.432, 21.641], [1.43, 7.784, 21.501], [6.755, 2.75, 24.873], [3.127, 2.195, 19.691], [8.507, 10.663, 23.764], [3.139, 10.19, 19.596], [8.514, 6.856, 25.295], [3.265, 3.999, 23.285], [-0.242, 2.216, 19.631], [3.263, 6.526, 23.481], [1.446, 1.102, 20.022], [5.187, 2.666, 21.028], [4.843, 10.423, 21.584], [-0.187, 6.586, 15.174], [8.498, 4.047, 25.249], [6.753, 3.997, 23.288], [1.509, 10.668, 23.758], [6.75, 10.703, 19.893], [-0.243, 6.524, 23.48], [3.19, 8.96, 21.184], [1.435, 2.682, 21.448], [-0.418, 3.658, 21.127], [8.549, 5.001, 21.705], [4.563, 8.349, 16.203], [7.868, 2.058, 17.89], [7.488, 6.262, 17.945], [5.077, 7.918, 21.139], [-0.245, 9.249, 23.281], [6.763, 8.004, 24.873], [3.252, 4.929, 17.392], [6.765, 9.248, 23.283], [0.244, 4.892, 19.74], [1.976, 8.907, 17.133], [0.342, 5.569, 16.438], [6.086, 3.187, 16.803], [5.492, 6.278, 14.526], [1.026, 2.108, 16.448], [1.127, 11.399, 17.752], [-0.026, 3.78, 16.097], [1.574, 6.135, 17.974], [5.955, 8.894, 17.068], [9.672, 1.228, 15.81], [7.154, 7.498, 16.449], [1.828, 1.45, 15.091], [-0.164, 10.178, 19.793], [7.207, 4.592, 16.824], [8.181, 2.629, 20.842], [8.138, 11.282, 16.612], [3.027, 7.399, 19.696], [3.25, 4.913, 19.52], [4.671, 3.884, 15.986], [2.147, 5.506, 15.792], [1.362, 6.367, 20.038], [2.298, 3.153, 17.194], [6.263, 7.954, 18.755], [6.742, 1.968, 15.638], [7.016, 9.973, 15.854], [6.716, 5.337, 19.627]]}, "run_times": ["melt and quench of 2 cells with the learned potential PET-MAD, 64 runs (171 atoms): 2,789 to 5,677 s each on 4 vCPUs (AMD EPYC, Intel Xeon).", "r²SCAN relaxation, 128 runs (171 atoms): 146 to 1,477 s each on 16 vCPUs (AMD EPYC, Intel Xeon).", "HSE06 single point, 4 runs (171 atoms): 483 to 1,180 s each on 16 vCPUs (AMD EPYC, Intel Xeon)."]}